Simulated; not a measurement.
{"formula": "Li2CuBrCl2", "space_group": "Cmc2_1", "property": "effective masses", "method": {"name": "r²SCAN without spin–orbit coupling or phonons, as the bare bands' conductivity masses, averaged over each edge's carriers at 300 K", "program": "The DFT code and BoltzTraP2 26.3.1", "known_error": "We have no test on bands as narrow as its holes', whose masses depend strongly on the functional, and whose real carriers often hop as small polarons, while in our tests the electrons' masses of 12 semiconductors were 8% off HSE06's."}, "notes": ["A carrier's mass is the harmonic mean over directions.", "The distance to the next band is the least at one k-point, among the states within 0.1 eV of the edge.", "Values are capped at 50 mₑ. A heavier mass is only rough, and the interpolation's noise can make it far too light.", "Coordinates of k are in the reciprocal axes of the conventional cell.", "The remaining notes are on the crystal's structure and ground state.", "r²SCAN binds monovalent Cu in halides too weakly against divalent Cu and the metal, by 0.3 to 0.5 eV for each Cu atom in our tests against measurement. So it makes the real CuCl, CuBr and CuI unstable, and halides with less Cu too stable.", "r²SCAN puts Cu's and Ag's filled d levels too high, so such a compound's gap is typically 1 to 2 eV too narrow, and can close."], "caution": "Some of these results are doubtful; see the notes after them.", "structure": {"cell": {"a": 11.683, "b": 6.802, "c": 6.432}, "sites": [["Li", "8b", 0.1739, 0.1594, 0], ["Cu", "4a", 0, 0.3186, 0.48], ["Br", "4a", 0, 0.3367, 0.861], ["Cl", "8b", 0.1668, 0.165, 0.3681]], "relaxed_in": "r²SCAN", "starting_structure": "a calculated one from the Alexandria database"}, "values": {"electron_mass_mₑ": 0.43, "electron_masses_by_direction_mₑ": {"along c": 0.41, "along a": 0.44, "along b": 0.44}, "electron_density_of_states_mass_mₑ": 0.43, "effective_density_of_conduction_states_at_300_K_per_cm3": 7e+18, "conduction_bottom_at": "Γ", "distance_to_the_next_conduction_band_eV": 1.65, "hole_mass_mₑ": 14, "hole_masses_by_direction_mₑ": {"along c": 5.3, "along b": 48, "along a": "over 50"}, "hole_density_of_states_mass_mₑ": 23, "effective_density_of_valence_states_at_300_K_per_cm3": 2.8e+21, "valence_top_at": "near k = (0, 0.62, 0)", "distance_to_the_next_valence_band_eV": 0.0}, "ground_state": {"method": "r²SCAN", "program": "dft", "energy_above_hull_meV_per_atom": 40, "magnetic_order": "none"}, "notes_on_the_results": {"notes": ["Holes, whose edge lies at a point near k = (0, 0.62, 0): 5.33 mₑ along c, 48.3 along b and 130 along a, with a harmonic mean of 13.9. Their density-of-states mass, with all bands and valleys, is 23.4 mₑ. At the edge's own wavevector, the next band lies 0.08 eV lower. Among the states within 0.1 eV of the edge, that vertical distance falls to zero.", "HSE06 puts the valence top at Γ, so the holes' masses may differ from these."]}, "run_times": {"this_property": ["r²SCAN single point with band energies, 3 runs (12 atoms, 36 k-points): from 14 s (bands at 1 k-point) to 21 s (bands at 45 k-points) on 4 vCPUs (Intel Xeon), summing to 55 s.", "r²SCAN single point with band energies, 4 runs (12 atoms, 36 k-points): from 16 s (bands at 252 k-points) to 34 s (bands at 241 k-points) on 16 vCPUs (Intel Xeon), summing to 1.7 min.", "BoltzTraP2, band interpolation and Boltzmann transport (12 atoms, 8 bands, 525 irreducible k-points): 17 s on 4 vCPUs (Intel Xeon).", "Together these used 32 vCPU-minutes."]}}